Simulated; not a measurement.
{"formula": "CrGeSe4", "space_group": "C2/m", "property": "band gap", "method": {"name": "HSE06, without phonons or spin–orbit coupling", "program": "dft", "known_error": "In our tests HSE06 left no gap in two magnets that are measured to have one of about 1 eV or more."}, "notes": ["The calculation keeps the crystal's symmetry, so it could miss a gap that needs orbitals or charges to order, or atoms to pair.", "The remaining notes are on the crystal's structure and ground state.", "Without a U, r²SCAN+rVV10 can turn an insulating sulfide or selenide with moments into a metal, as r²SCAN did GaV₄S₈ in our tests, though most such metals had no gap in HSE06 either.", "r²SCAN+rVV10 can give a metal moments that are too large, or that the real one lacks, and can choose the wrong order."], "values": {"band_gap_eV": 0.0}, "structure": {"cell": {"a": 12.011, "b": 3.482, "c": 6.366, "beta": 101.13}, "sites": [["Cr", "2a", 0, 0, 0], ["Ge", "2d", 0, 0.5, 0.5], ["Se", "4i", 0.124, 0, 0.3617], ["Se", "4i", 0.3782, 0, 0.126]], "relaxed_in": "r²SCAN+rVV10", "starting_structure": "a calculated one from the Alexandria database"}, "ground_state": {"method": "r²SCAN+rVV10", "program": "dft", "energy_above_hull_meV_per_atom": 90, "band_gap_eV": 0.0, "magnetic_order": "antiferromagnetic"}, "run_times": {"this_property": ["HSE06 single point with band energies (12 atoms, 96 k-points, bands at 9 k-points, spin-polarised): 2.0 min on 16 vCPUs (AMD EPYC).", "HSE06 single point with band energies (12 atoms, 96 k-points, bands at 9 k-points, spin-polarised): 2.1 min on 32 vCPUs (Intel Xeon).", "PBEsol+U single point, 6 runs (12 atoms, 15 k-points, spin-polarised): 10 to 14 s each on 4 vCPUs (Intel Xeon), summing to 75 s.", "PBEsol+U search for the lowest filling of the orbitals (12 atoms, 15 k-points, spin-polarised, light settings): 10 s on 4 vCPUs (Intel Xeon).", "Together these used 1.7 vCPU-hours."]}}